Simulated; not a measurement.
{"formula": "MgFe2Cl8", "space_group": "C2/m", "property": "effective masses", "method": {"name": "r²SCAN+U+rVV10 without spin–orbit coupling or phonons, as the bare bands' conductivity masses, averaged over each edge's carriers at 300 K", "program": "The DFT code and BoltzTraP2 26.3.1"}, "notes": ["A carrier's mass is the harmonic mean over directions.", "The distance to the next band is the least at one k-point, among the states within 0.1 eV of the edge.", "The moments are held in their order, which a real crystal may have lost at 300 K. Another order, even of nearly the same energy, can halve or double a heavy mass.", "Values are capped at 50 mₑ. A heavier mass is only rough, and the interpolation's noise can make it far too light.", "These masses can depend strongly on the U, and with the same U two codes differed by a quarter in one of our tests. Real carriers in such a crystal may hop as small polarons, which are left out.", "The remaining notes are on the crystal's structure and ground state.", "In our tests on five chlorides and bromides, the gap in r²SCAN with a U was up to 1.5 eV too narrow.", "r²SCAN+U+rVV10 can choose the wrong magnetic order, or give one to a crystal that really has none."], "caution": "Some of these results are doubtful; see the notes after them.", "values": {"electron_mass_mₑ": 24, "electron_masses_by_direction_mₑ": {"along c": 8.8, "along b": "over 50", "normal to the bc plane": "over 50"}, "electron_density_of_states_mass_mₑ": 17, "effective_density_of_conduction_states_at_300_K_per_cm3": 1.8e+21, "distance_to_the_next_conduction_band_of_its_spin_eV": 0.0, "hole_mass_mₑ": 5.7, "hole_masses_by_direction_mₑ": {"along b": 2.7, "normal to the ab plane": 7.1, "along a": 42}, "hole_density_of_states_mass_mₑ": 12, "effective_density_of_valence_states_at_300_K_per_cm3": 1e+21, "distance_to_the_next_valence_band_of_its_spin_eV": 0.0}, "structure": {"cell": {"a": 12.688, "b": 7.418, "c": 6.013, "beta": 93.76}, "sites": [["Mg", "2a", 0, 0, 0], ["Fe", "4i", 0.1763, 0, 0.6234], ["Cl", "4i", 0.1679, 0, 0.2518], ["Cl", "4i", 0.3402, 0, 0.7367], ["Cl", "8j", 0.0851, 0.2282, 0.7635]], "relaxed_in": "r²SCAN+U+rVV10 (U = 2.5 eV on Fe)", "starting_structure": "a calculated one from the Alexandria database"}, "ground_state": {"method": "r²SCAN+U+rVV10", "program": "dft", "energy_above_hull_meV_per_atom": 62, "magnetic_order": "antiferromagnetic"}, "notes_on_the_results": {"notes": ["Electrons: 8.82 mₑ along c, 75 along b and 1500 normal to the bc plane, with a harmonic mean of 23.6. Their density-of-states mass, with all bands and valleys, is 17.0 mₑ. At the edge's own wavevector, the next band of its spin lies 0.02 eV higher. Among the states within 0.1 eV of the edge, that vertical distance falls to zero.", "The magnetic cell is twice as large as the crystal's primitive cell. That folds the bands, so the next band can be the same one, brought from another wavevector.", "The remaining notes are on the crystal's structure and ground state.", "The crystal's relaxation moved far from the starting structure."], "on_the_method": {"known_error": "We have no test on magnets or on bands as narrow as its electrons' and holes', whose masses depend strongly on the functional and the U, and whose real carriers often hop as small polarons."}}, "run_times": {"this_property": ["r²SCAN+U+rVV10 single point with band energies, 6 runs (22 atoms, 72 k-points, spin-polarised): from 19 s (bands at 1 k-point) to 2.3 min (bands at 225 k-points) on 16 vCPUs (AMD EPYC), summing to 8.0 min.", "BoltzTraP2, band interpolation and Boltzmann transport (22 atoms, 42 bands, 477 irreducible k-points): 10 s on 4 vCPUs (Intel Xeon).", "Together these used 2.1 vCPU-hours."]}}